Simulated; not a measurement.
{"property": "how strain changes a hop's barrier", "host": "zircon-type ZrSiO4", "formula": "ZrSiO4", "defect": "an interstitial C", "symbol": "C_i", "method": "Plane-wave PAW DFT, in a supercell of 180 sites with one k-point away from Γ, Gaussian smearing of 0.01 eV and no symmetry, at 0 K and without vibrations, dispersion or spin–orbit coupling. The starts are the lowest form and the highest saddle of the lowest path for long-range travel that a search with elastic bands had found in r²SCAN, without strain and with an older build. r²SCAN relaxed the atoms to 0.005 eV/Å without strain, and to 0.01 at each strain of the series. The saddle, to twice those forces, came from a minimum-mode search that tested its curvature and order once but not its ends, and was mostly followed by relaxations across that mode and our own Newton steps along it. HSE06 and PBEsol each moved the atoms again, without strain. Each method has its own lattice and elastic constants, and its cutoff's middle is 570 eV in r²SCAN, 510 eV in HSE06 and 510 eV in PBEsol. Each relaxed cell was searched for lower electronic states. A strained one starts from the unstrained structure and magnetic order, so another form may come lower under strain. Dipoles come from the stress less the perfect supercell's, averaged over the defect's own symmetry. Charged formation energies have Kumagai and Oba's correction, with r²SCAN's static permittivity and its slope in the strain. Their dipoles take the band edge's own slope, in place of the program's estimated offset. A barrier is a plain difference of energies.", "known_error": "This kind missed its check against measurements. The main methods missed five measured migration volumes, all small, by 93% of their mean size on average. Only one was in a host with a gap, germanium, where r²SCAN has the right sign but over twice the size. No saddle's anisotropy was checked. A migration volume can depend on the supercell's size, mostly in oxides and Ge. In r²SCAN a larger supercell changed 13 of 77 migration volumes by over 10% and 0.5 Å³, with a median of 19% among those. Ten of them were among the 32 in oxides, and two among the five in Ge.", "definitions": "Strain and stress are positive in tension. The conventional cell's a lies along x and its b in the plane of x and y, and tensors are listed as xx, yy, zz, yz, xz and xy. The elastic dipole is minus the formation energy's slope in the strain, with the atoms' chemical potentials fixed. The relaxation volume is that energy's slope in the pressure, where 1 Å³ is 6.24 meV/GPa. It's the crystal's change of volume at a fixed number of sites. An atom's listed neighbours are only its nearest, and may leave out bonds that are over about a tenth longer. A charged defect's values depend on where its electrons go, and have the Fermi level tied to the valence band's top unless they name the conduction band. Where a strain splits either edge, dipoles and slopes take its mean. The barrier is the saddle's energy over the lowest form's, which needn't lie beside it, and leaves out the defect's formation. The migration dipole is the saddle's less the mean over the lowest form's orientations, and a positive migration volume means that pressure raises the barrier. Under biaxial strain the crystal is a film on the named plane with a free face, and under uniaxial stress a bar along the named direction with free sides, both by linear elasticity. Slopes are for the printed orientation under each equivalent plane or direction. The series takes at each sign the one that lowers the energy most, as if the defect could turn, and does so for the form and the saddle separately, so it gives the easiest copy of this hop, which needn't be enough for long-range travel. The barrier's slopes hold only while a strain splits the lowest form's orientations by less than kT.", "notes": ["Another saddle on the path lay within 0.15 eV of this one, and could become the highest under strain.", "This charge needn't be the stable one at a given Fermi level.", "Without strain, one such path runs only along one line, or any equivalent one, and the search found none as low that spreads further.", "In r²SCAN the correction for the charge's images gives +4 Å³ of the relaxation volume of the lowest form, which is less sure for that.", "In r²SCAN the correction for the charge's images gives +4 Å³ of the relaxation volume of the saddle, which is less sure for that."], "host_crystal": {"space_group": "I4_1/amd", "a_b_c_Å": {"r²SCAN": [6.623, 6.623, 5.988], "HSE06": [6.616, 6.616, 5.966], "PBEsol": [6.616, 6.616, 5.976]}, "volume_per_atom_Å3": {"r²SCAN": 10.94, "HSE06": 10.88, "PBEsol": 10.9}, "bulk_modulus_GPa": {"r²SCAN": 223, "HSE06": 223, "PBEsol": 217}, "elastic_constants_in_r²SCAN_GPa": {"C11": 417, "C12": 66, "C13": 154, "C33": 480, "C44": 110, "C66": 49}, "band_gap_eV": {"r²SCAN": 5.24, "HSE06": 6.49, "PBEsol": 4.7}, "gap_under_pressure_meV_per_GPa": {"r²SCAN": 27.6, "HSE06": 27.5, "PBEsol": 25.8}}, "lowest_form": {"charge": 4, "net_spin_μB": 0, "structure_in_r²SCAN": {"point_group_within_0.1_Å": "1", "in_words": "One C lies between the sites, with 2 O at 1.24 to 1.25 Å and 1 O at 1.41 Å. One Si lies between the sites, with 4 O at 1.59 to 1.69 Å. A site of Si, which in the perfect crystal has 4 neighbours at a mean 1.62 Å, is empty, with 4 O at 1.60 to 1.74 Å from its middle. The host's other largest moves are O by 0.61 Å, O by 0.49 Å, O by 0.45 Å and O by 0.43 Å.", "nearest_atoms_Å": ["Si 1.14 1.32 0.05", "C -1.02 -1.35 -0.10", "O -1.36 -0.42 -0.85", "O -0.38 -1.29 0.97", "O -1.27 -2.68 -0.49", "O 0.05 1.32 1.20", "O 1.15 0.23 -1.11", "O 2.75 1.25 0.57", "O 1.08 2.92 -0.47"]}, "Bader_charges_and_volumes_in_r²SCAN": "C +2.33 e and 2.7 Å³; Si +3.31 e and 2.8 Å³; the perfect host's O -1.52 e and 13.3 Å³; the perfect host's Si +3.32 e and 2.8 Å³; the perfect host's Zr +2.77 e and 9.6 Å³", "elastic_dipole_eV": {"r²SCAN": [16.0, 12.2, 14.3, 3.2, -5.3, -0.3], "HSE06": [16.0, 11.8, 16.3, 3.3, -5.5, -0.2], "PBEsol": [13.7, 10.5, 15.3, 3.0, -4.8, -0.3]}, "relaxation_volume_Å3": {"r²SCAN": 10.2, "HSE06": 10.3, "PBEsol": 9.5}, "relaxation_volume_with_the_Fermi_level_at_the_conduction_band_Å3": {"r²SCAN": 27.8, "HSE06": 28.0, "PBEsol": 26.0}}, "saddle": {"charge": 4, "net_spin_μB": 0, "structure_in_r²SCAN": {"point_group_within_0.1_Å": "1", "in_words": "One C lies between the sites, with 3 O at 1.29 to 1.41 Å. The host's other largest moves are Si by 0.95 Å, Si by 0.94 Å, O by 0.80 Å and O by 0.74 Å.", "nearest_atoms_Å": ["C 0.00 0.00 0.00", "O -0.54 1.11 -0.40", "O -0.53 -1.17 0.19", "O 0.90 0.22 1.05", "Si 1.60 1.76 1.06", "Si 1.59 -1.79 -1.37", "O 2.56 1.54 2.45", "O 2.59 -1.72 -2.78"]}, "Bader_charges_and_volumes_in_r²SCAN": "C +2.25 e and 2.4 Å³", "elastic_dipole_eV": {"r²SCAN": [24.0, 6.2, 16.2, 6.8, -1.0, -0.2], "HSE06": [24.4, 5.6, 18.6, 6.9, -1.1, -0.2], "PBEsol": [20.5, 4.6, 17.1, 6.5, -1.1, -0.2]}, "relaxation_volume_Å3": {"r²SCAN": 11.0, "HSE06": 11.3, "PBEsol": 10.0}, "relaxation_volume_with_the_Fermi_level_at_the_conduction_band_Å3": {"r²SCAN": 28.7, "HSE06": 28.9, "PBEsol": 26.6}}, "hop": {"largest_moves_between_its_ends": "C by (0.0, 0.3, 0.9) Å", "barrier_eV": {"r²SCAN": 2.16, "HSE06": 2.1, "PBEsol": 1.94}, "migration_dipole_eV": {"r²SCAN": [10.0, -7.8, 2.1, 6.8, -1.0, -0.2], "HSE06": [10.6, -8.2, 2.4, 6.9, -1.1, -0.2], "PBEsol": [8.5, -7.4, 1.9, 6.5, -1.1, -0.2]}, "migration_volume_Å3": {"r²SCAN": 0.9, "HSE06": 1.0, "PBEsol": 0.6}, "slopes_of_the_barrier": {"meV_per_%_of_biaxial_strain": {"(0 0 1)": {"r²SCAN": -9, "HSE06": -9, "PBEsol": 1}}, "meV_per_%_of_strain_under_uniaxial_stress": {"[1 0 0]": {"r²SCAN": -97, "HSE06": -102, "PBEsol": -83}, "[0 1 0]": {"r²SCAN": 89, "HSE06": 94, "PBEsol": 84}}}, "classical_rates_with_an_assumed_prefactor_of_1e13_per_s": {"at_400_°C": {"log10_of_hops_per_s": {"r²SCAN": -3.2, "HSE06": -2.7, "PBEsol": -1.6}, "factor_at_1_GPa_of_pressure": {"r²SCAN": 0.9, "HSE06": 0.9, "PBEsol": 0.94}, "range_of_the_methods_in_decades": 1.6}}}, "agreement_of_the_methods": "Each of the defect's volumes and slopes has 3 methods. Of the 8 that aren't close to zero, they differ on the sign of 1 (the biaxial slope for the barrier on (0 0 1)), and their range is a median 11% of the largest size.", "series_in_r²SCAN": {"hydrostatic_pressure": {"volume_change_%": [-1.5, 0.0, 1.5], "pressure_GPa": [3.48, 0.0, -3.21], "lowest_form": {"mean_distance_from_C_to_its_2_nearest_O_Å": [1.244, 1.245, 1.246]}, "saddle": {"mean_distance_from_C_to_its_3_nearest_O_Å": [1.326, 1.331, 1.335]}, "barrier_eV": [2.175, 2.158, 2.136]}, "biaxial_strain_on_(0 0 1)": {"strain_%": [-2.0, -1.0, 0.0, 1.0, 2.0], "stress_GPa": [-8.51, -4.05, 0.0, 3.64, 6.89], "volume_change_per_unit_strain": 1.36, "lowest_form": {"mean_distance_from_C_to_its_2_nearest_O_Å": [1.243, 1.244, 1.245, 1.246, 1.247]}, "saddle": {"mean_distance_from_C_to_its_3_nearest_O_Å": [1.322, 1.327, 1.331, 1.334, 1.338]}, "barrier_eV": [2.169, 2.166, 2.158, 2.149, 2.143]}, "uniaxial_stress_along_[1 0 0]_unless_another_is_named": {"strain_%": [-1.0, 0.0, 1.0], "stress_GPa": [-3.81, 0.0, 3.53], "volume_change_per_unit_strain": 0.65, "lowest_form": {"direction": ["[0 1 0]", null, "[1 0 0]"], "mean_distance_from_C_to_its_2_nearest_O_Å": [1.245, 1.245, 1.246]}, "saddle": {"direction": ["[0 1 0]", null, "[1 0 0]"], "mean_distance_from_C_to_its_3_nearest_O_Å": [1.332, 1.331, 1.336]}, "barrier_eV": [2.091, 2.158, 2.079]}}, "run_times": ["r²SCAN relaxation and search for lower states of the perfect supercell, in the DFT code (180 atoms): 416 s on 8 vCPUs (AMD EPYC).", "r²SCAN relaxation and search for lower states, in the DFT code (181 atoms): 693 s on 8 vCPUs (Intel Xeon).", "r²SCAN relaxations and searches for lower states under strain of the perfect supercell, in the DFT code, 4 runs (180 atoms): 612 to 976 s each on 8 vCPUs (AMD EPYC).", "r²SCAN relaxations and searches for lower states under strain, in the DFT code (181 atoms): 2,986 s on 8 vCPUs (AMD EPYC 9755).", "r²SCAN saddle search and search for lower states, in the DFT code (181 atoms): 1,188 s on 8 vCPUs (Intel Xeon).", "r²SCAN saddle searches and searches for lower states under strain, in the DFT code (181 atoms): 3,642 s on 8 vCPUs (AMD EPYC 9755).", "HSE06 relaxation and search for lower states of the perfect supercell, in the DFT code (180 atoms): 40 s on one H100.", "HSE06 relaxation and search for lower states, in the DFT code (181 atoms): 1,403 s on 16 vCPUs (Intel Xeon).", "HSE06 saddle search and search for lower states, in the DFT code (181 atoms): 3,050 s on 16 vCPUs (AMD EPYC).", "PBEsol relaxation and search for lower states of the perfect supercell, in the DFT code (180 atoms): 130 s on 8 vCPUs (AMD EPYC).", "PBEsol relaxation and search for lower states, in the DFT code (181 atoms): 276 s on 8 vCPUs (Intel Xeon).", "PBEsol saddle search and search for lower states, in the DFT code (181 atoms): 342 s on 8 vCPUs (Intel Xeon)."]}